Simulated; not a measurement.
{"formula": "InGa3P4", "space_group": "P-43m", "property": "point defect", "of": {"defect": "Mg on In's site"}, "method": {"name": "HSE06 supercell at one k-point, with the atoms held where r²SCAN left them after a search in PBEsol, and corrected for its size", "program": "VASP 6.6.1, with our DFT code for the band gap and the permittivities, and pydefect 0.10.1 for the correction", "known_error": "Only two deep acceptors' levels were checked, which were 0.06 and 0.13 eV deeper than measured."}, "notes": ["Only the nearest neighbours are listed, so longer bonds may be left out.", "A shallow level's depth isn't the hybrid's own, since the model takes its mass and permittivity from the study in r²SCAN.", "The remaining notes are on the crystal's structure and ground state.", "The gap in r²SCAN is typically 20 to 30% too narrow, by our tests."], "caution": "Some of these results are doubtful; see the notes after them.", "values": {"host_band_gap_eV": 2.04, "stable_charges": [0, -1], "transition_levels": [{"charges": "0/-1", "above_valence_band_eV": 0.06, "below_conduction_band_eV": 1.99, "kind": "shallow acceptor"}]}, "structure": {"cell": {"a": 5.566}, "sites": [["In", "1a", 0, 0, 0], ["Ga", "3c", 0, 0.5, 0.5], ["P", "4e", 0.2602, 0.2602, 0.2602]], "relaxed_in": "r²SCAN", "starting_structure": "an ordered model of a disordered alloy, made by putting other elements into a structure from the Materials Project or the Crystallography Open Database and relaxing it with the learned potential PET-OMat"}, "ground_state": {"method": "r²SCAN", "program": "our DFT code", "energy_above_hull_meV_per_atom": 25, "magnetic_order": "none"}, "repeats": [{"of": "the study of a defect in HSE06", "report": ["Our DFT code repeated one HSE06 run for each charge that counts, on the structure that was picked from VASP's runs, with its own PAW files. Counting from the valence-band top, it has (0/−1) shallow, about 0.058 eV from the valence-band top by a hydrogen-like model (shallow, about 0.058 eV from the valence-band top by a hydrogen-like model). VASP's values are in brackets. Any hydrogen-like estimate comes from our DFT code's own mass. The gap, the step from the supercell's k-point to the true valence-band top and the permittivity weren't repeated. Our DFT code's orbitals weren't examined, so VASP's runs decide which states count. A shallow level is a hydrogen-like estimate, and the search for a deeper state wasn't repeated.", "VASP finds no donor level, and the states that our DFT code repeated give none.", "The repeat doesn't remove any doubt that the notes give."], "run_times": {"this_calculation": ["Our DFT code, HSE06 single point, 2 runs (48 atoms, 1 k-point): 34 s (charged cell) and 35 s on 16 vCPUs (AMD EPYC).", "pydefect, finite-size charge corrections: 2 s on 4 vCPUs (Intel Xeon).", "Our DFT code, r²SCAN single point with band energies (8 atoms, 108 k-points, bands at 26 k-points): 8 s on 4 vCPUs (AMD EPYC).", "Together these used 19 vCPU-minutes."]}}], "notes_on_the_results": {"notes": ["Charges from +3 to −1 were calculated, in a supercell of 48 atoms whose images lie 9.6 Å apart. There, at one mean-value k-point, away from Γ, VASP relaxed 14 defect structures with PBEsol, and then, with r²SCAN, the best at each charge that the defect held. A relaxation stops, often at its first step in the second functional, once it is predicted to gain under 4 meV more in the first or 8 meV in the second, and that gain is counted. One that runs out of steps may have up to 50 meV left. The size correction (after Kumagai and Oba) uses a static permittivity of 11.9.", "VASP then ran HSE06 on two of the defect's structures and on the perfect cell, with the atoms held. Those are the states that were stable in r²SCAN or might become so, and the hybrid hasn't tested any other charge. The valence-band top is the perfect cell's highest level, moved by r²SCAN's step from its k-point to the true top, and the gap of 2.0 eV is HSE06's by our DFT code.", "As the Fermi level rises through the gap, the defect's charge goes from 0 to −1. (0/−1) is shallow: no deeper state of its hole was found, and a hydrogen-like model with a calculated band mass of 0.6 free-electron masses binds it by roughly 0.058 eV. No positive state was found to be stable in the gap.", "Counting from the valence-band top, the study from r²SCAN's energies, in the same gap, has (0/−1) shallow, about 0.058 eV from the valence-band top by a hydrogen-like model.", "At a charge of −1, it has 4 P at 2.47 Å, where In had 4 P at 2.51 Å.", "In HSE06 some of the charge is in a band at a charge of 0, so that state is left out.", "These further numbers aren't settled. A state at a charge of 0 isn't counted, since some of the charge is in a band. If it is counted, then by HSE06's own states, at 0 and −1, (0/−1) lies 0.23 eV inside the valence band. The energy of so spread a hole depends on the cell. At its one k-point, the perfect crystal's highest filled level lies 0.63 eV below the valence-band top, and the hole gains up to 0.13 eV by exchange with itself."]}, "run_times": {"this_property": ["Our DFT code, r²SCAN single point (8 atoms, 54 k-points): 6 s on 4 vCPUs (AMD EPYC).", "Our DFT code, HSE06 single point with band energies (8 atoms, 54 k-points, bands at 1 k-point): 13 s on 16 vCPUs (AMD EPYC).", "Our DFT code, r²SCAN single point with band energies (8 atoms, 108 k-points, bands at 4 k-points): 6 s on 4 vCPUs (AMD EPYC).", "Our DFT code, r²SCAN DFPT Γ-point phonons, permittivity and Born charges with their ground state (8 atoms, 5×5×5 k-mesh, 7×7×7 k-mesh for the density and further k-points of its own for the field's response): 20 s on 16 vCPUs (AMD EPYC).", "pydefect, finite-size charge corrections, 16 runs: 2 to 3 s each on 4 vCPUs, summing to 38 s.", "Its runs, timed or not, include those on the perfect crystal, and the semilocal search for the defect's structures."]}}